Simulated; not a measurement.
{"formula": "Tl3ScPu2Te6", "space_group": "C2/m", "property": "relaxed structure and formation energy", "method": {"name": "r²SCAN+rVV10", "program": "dft", "known_error": "On compounds of Pa to Cm in our tests, with or without rVV10, it missed over 50 measured formation enthalpies by 0.07 to 0.08 eV per atom and 147 volumes by 2.2% on average."}, "notes": ["A learned potential took the relaxation's first steps, and DFT finished it. No distortion of lower symmetry was looked for, except any that an order of spins or orbitals brings, so the crystal may be unstable against one.", "The values with spin–orbit coupling rest on a further run, with no atom moved and the spins started along c. All the others leave it out. With Pa to Cm we haven't tested the coupling's effect on the formation energy against measurement, and it can differ much between functionals and between programs.", "The hull is built from a list of measured and predicted phases of these elements, in the same method. Most of those were relaxed by a learned potential and then loosely by DFT, which in a few left the potential's cell as it was.", "In our tests the cohesive energies of 22 transition metals missed by 0.4 eV per atom on average, and a compound carries its elements' errors in proportion.", "In our tests the cohesive energies of Th to Cm missed by up to 1 eV per atom.", "Without spin–orbit coupling, which lowers free atoms of Tl, Pb, Bi and Po, the cohesive energy is too high.", "The density takes Pu's mass number as 244.", "A label such as Tl1 counts that element's sites, in the structure's order.", "Our list of phases has no other structure of this formula, so none was compared.", "A partly filled 5f shell has several states in r²SCAN, and a calculation can end in one that is up to 0.1 eV per atom above the lowest, with another gap and another ranking of the magnetic orders.", "The moments on plutonium are the spins alone, without the orbital moment, which opposes the spin and is usually as large or larger. The real moments on plutonium, and their order, may be quite different, or they may vanish. With five 5f electrons plutonium's real moment is about 1 μB at most, and with six it is zero, so a larger spin here doesn't mean a larger real moment.", "Plutonium has no stable isotope, so this crystal is radioactive.", "Its gap is called direct or indirect in the zone of the magnetic cell, which is twice as large as the crystal's primitive cell and folds its bands.", "Its band edges weren't searched for again with spin–orbit coupling, so its gap with that may be too wide. Its two gaps alone don't show whether spin–orbit coupling has inverted the bands.", "r²SCAN+rVV10 can choose the wrong magnetic order, or give one to a crystal that really has none."], "caution": "Some of these results are doubtful; see the notes after them.", "structure": {"cell": {"a": 7.645, "b": 13.374, "c": 8.401, "beta": 108.02}, "sites": [["Tl", "2a", 0, 0, 0], ["Tl", "4g", 0, 0.3268, 0], ["Sc", "2d", 0, 0.5, 0.5], ["Pu", "4h", 0, 0.1654, 0.5], ["Te", "4i", 0.2557, 0, 0.7179], ["Te", "8j", 0.2286, 0.3417, 0.7117]], "relaxed_in": "r²SCAN+rVV10", "before_relaxation": {"source": "a calculated one from the Alexandria database", "space_group": "C2/m", "cell": {"a": 7.668, "b": 13.263, "c": 8.518, "beta": 107.45}, "sites": [["Tl", "2a", 0, 0, 0], ["Tl", "4g", 0, 0.3288, 0], ["Sc", "2d", 0, 0.5, 0.5], ["Pu", "4h", 0, 0.1659, 0.5], ["Te", "4i", 0.2514, 0, 0.7131], ["Te", "8j", 0.2294, 0.3401, 0.7089]]}}, "values": {"formation_energy_eV_per_atom": -1.051, "energy_above_hull_meV_per_atom": 4, "cohesive_energy_eV_per_atom": 3.86, "band_gap_eV": 0.47, "gap_is_direct": true, "least_direct_gap_eV": 0.47, "density_g_per_cm3": 7.77, "volume_Å3_per_atom": 34.04, "magnetic_order": "antiferromagnetic", "kind_of_order_is_decided_in_this_method": true, "net_moment_μB_per_formula_unit": 0.0, "formation_energy_with_spin_orbit_eV_per_atom": -1.0, "band_gap_with_spin_orbit_eV": 0.42, "dimensions_of_bonding": 3, "is_polar": false, "nearest_neighbours_Å": {"Sc–Te": 2.96, "Pu–Te": 3.12, "Tl–Te": 3.4}, "neighbours": {"Tl1": "6 Te (4 at 3.40 and 2 at 3.51 Å) [TlTe₆ octahedron, angles 77 to 103°]", "Tl2": "6 Te (2 at 3.40, 2 at 3.42 and 2 at 3.48 Å) [TlTe₆ octahedron, angles 76 to 102°]", "Sc": "6 Te (4 at 2.96 and 2 at 2.99 Å) [ScTe₆ octahedron]", "Pu": "6 Te (2 at 3.12 and 4 at 3.14 Å) [PuTe₆ octahedron, angles 83 to 94°]", "Te1": "1 Sc at 2.99 Å, 2 Pu at 3.14 Å and 3 Tl (2 at 3.42 and 1 at 3.51 Å)", "Te2": "1 Sc at 2.96 Å, 2 Pu at 3.12 and 3.14 Å and 3 Tl (2 at 3.40 and 1 at 3.48 Å)"}, "lowest_mixture_of_other_formulas": [{"formula": "TlPuTe2", "space_group": "R-3m", "share_of_atoms": 0.667, "formation_energy_eV_per_atom": -1.043, "structure_is_from": "Alexandria"}, {"formula": "TlScTe2", "space_group": "R-3m", "share_of_atoms": 0.333, "formation_energy_eV_per_atom": -1.079, "structure_is_from": "the Materials Project"}], "energy_above_that_mixture_meV_per_atom": 4}, "notes_on_the_results": {"notes": ["Through its 6 Te, each Tl shares edges with 6 Tl, 2 Sc and 4 Pu, and corners with 2 Sc and 4 Pu. Through its 6 Te, Sc shares edges with 6 Tl and 6 Pu, and corners with 6 Tl. Through its 6 Te, Pu shares edges with 6 Tl, 3 Sc and 3 Pu, and corners with 6 Tl.", "The formation energy is relative to hcp Tl, hcp Sc (ferromagnetic in r²SCAN+rVV10, unlike the real metal; the moments lower that metal by about 40 meV per Sc atom), distorted δ-Pu (not its usual form, antiferromagnetic in r²SCAN+rVV10, unlike the real metal) and trigonal Te.", "In r²SCAN+rVV10, a gap as narrow as this crystal's is often half the real one, or less."]}, "run_times": {"relaxation_and_ground_state": ["The learned potential PET-OMat, first guess at the structure, which DFT may not use (12 atoms): 10 s on 4 vCPUs (AMD EPYC).", "r²SCAN+rVV10 single point (12 atoms, 3×3×3 k-mesh, spin-polarised): 2.5 min on 4 vCPUs (Intel Xeon).", "r²SCAN+rVV10 single point, 18 runs (spin-polarised): from 24 s (12 atoms, 5×5×5 k-mesh, light settings) to 10 min (24 atoms, 54 k-points) on 16 vCPUs, summing to 75 min.", "r²SCAN+rVV10 relaxation, 4 runs (spin-polarised): from 4.0 min (24 atoms, 54 k-points, 2 steps) to 12 min (12 atoms, 240 k-points, 6 steps) on 16 vCPUs (Intel Xeon), summing to 30 min.", "r²SCAN+rVV10 relaxation, 2 runs (24 atoms, spin-polarised): 8.1 min (30 k-points, 6 steps) and 9.8 min (54 k-points, 2 steps) on 32 vCPUs.", "r²SCAN+rVV10 single point with band energies, 4 runs (24 atoms, spin-polarised): from 1.9 min (16 k-points, bands at 12 k-points) to 6.2 min (54 k-points, bands at 82 k-points) on 16 vCPUs (Intel Xeon), summing to 13 min.", "r²SCAN+rVV10+SOC single point with band energies (24 atoms, 16 k-points, bands at 12 k-points): 24 min on 16 vCPUs (Intel Xeon).", "Together these used 47 vCPU-hours."]}}